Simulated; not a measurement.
{"title": "GaCl₃(g) → GaCl₂* + Cl*, at two bonded surface atoms (bare Al and bare Sb) on AlSb(110)", "sort": "dissociative adsorption", "process": "epitaxy on AlSb from the vapour, or its doping, pretreatment or contamination", "equation": "GaCl₃(g) → GaCl₂* + Cl*", "surface": "AlSb(110): unreconstructed, and the face of cleavage rather than the usual one of growth. It is clean. The site is two bonded surface atoms (Al and Sb), which are bare. In the equation, * marks a group on the surface.", "molecules": ["gallium trichloride"], "series": [{"series": "dissociative adsorption, as the crystal changes (reaction: GaCl₃(g) → GaCl₂* + Cl*; face: (110); cover of the other sites: none; site: two bonded surface atoms)", "what_changes": "the crystal", "here": "AlSb, at two bonded surface atoms (bare Al and bare Sb)"}, {"series": "dissociative adsorption, as the reaction changes (crystal: AlSb; face: (110); cover of the other sites: none; at two bonded surface atoms (bare Al and bare Sb))", "what_changes": "the reaction", "here": "GaCl₃(g) → GaCl₂* + Cl*"}], "method": {"slab": "The slab has 5 atomic layers, and was built at the bulk's r²SCAN+rVV10 lattice constants. Its lowest layer is held, as is the underside's ending of H. The top's reconstruction and cover were chosen, and weren't tested against others. For this record DFT relaxed all but the 24 held atoms of the slab's 72 (Al₃₀Sb₃₀H₁₂), in a periodic cell of 13.06 by 12.32 Å at 90° (1.61 nm²) that is 27.5 Å high.", "dft": "Plane-wave PAW DFT in our DFT code, with a cutoff of 510 eV (around which the plane waves fade out), a 2×2 mesh of k-points shifted from Γ by 0.5 and 0.5 of a step, Gaussian smearing of 0.02 eV and a dipole correction. Each gas is one molecule in a box, at the same cutoff. Structures were converged on r²SCAN+rVV10's own forces, to 0.03 eV/Å unless a doubt says otherwise, by our optimiser, in which a learned potential only chooses the next point. Each energy is then a single point with a search for lower electronic states, magnetic ones included. The values in HSE06-D3(BJ), rev-vdW-DF2, RPBE and ωB97M-V are such single points on r²SCAN+rVV10's structures, and not those methods' own minima or saddles. RPBE has no dispersion term, so can put a state that dispersion binds, as it does a large adsorbed molecule, far too high.", "search": "Paths were searched with the potential PET-MAD (PET-MAD-S 1.6, learned from r²SCAN without spin), with D3(BJ) added. From 2 choices of reacting atoms it relaxed 101 poses with the bonds half made, tried to climb from 17 of them to saddles, and drove the bonds from 26 other starts, and found 23 paths, repeats included. The choices were of these sorts: GaCl₂ goes to the Al atom and Cl to the Sb atom; GaCl₂ goes to the Sb atom and Cl to the Al atom. 2 of the lowest paths were then tried in DFT. The record gives one that runs downhill from the gas if there is one, and otherwise the lowest, preferring those without side reactions. Each saddle has a negative curvature in DFT, and was followed down on both sides. A lower path, or another reaction altogether, may exist. Any barrier between the gas and the path's start wasn't searched for in DFT.", "zero_point_terms": "They are harmonic, from the vibrations of 10 atoms at and around the reacting bonds, with all the others held. Each is for r²SCAN+rVV10's own states, and needn't suit a method whose value is between others.", "warnings": "The optimiser's points go through the program's interface for dynamics, which can warn of a trajectory's energy whenever the search jumps to an unrelated structure. A real change of electronic state at a given structure shows against its single point, and is then listed as a doubt."}, "known_errors": ["This sort of step missed our check against measurements. Against 3 measured activation energies of hydrides' and HCl's sticking on Si(001) and Ge(001), with zero-point terms added and the lowest of our mechanisms for each, r²SCAN+rVV10 was off by 0.33 eV on average (98% of their mean size), and too low in each. On the same structures the error was 0.26 eV (77%) in HSE06-D3(BJ), 0.21 eV (62%) in rev-vdW-DF2, 0.19 eV (57%) in RPBE. An apparent activation energy of sticking is only a rough measure of the saddle's energy from the gas.", "In 94 random steps of this kind, a second search with two to four times the tries found a path more than 0.1 eV lower, or one with no barrier, in 6, where barriers averaged 1.0 eV. Six slower ones hadn't ended, and neither search can find a mechanism that wasn't among its routes.", "On our structures, mostly of non-metals, VASP's single points repeated 133 of r²SCAN+rVV10's barriers to 0.008 eV on average (1% of their mean size), and 159 reaction energies to 0.012 eV (1%). A finer k-mesh moved such values by under 0.01 eV on average (under 1%), and by 0.17 eV at most.", "Energies are electronic ones, extrapolated to no smearing, with no zero-point, thermal or entropy terms and no spin–orbit coupling. They hold for this slab and coverage, and the slab's size wasn't varied for this case."], "doubts": ["Some of these results are doubtful; see the notes after them."], "reacting_bonds": {"site_and_mechanism": "GaCl₂ goes to the Sb atom and Cl to the Al atom", "bonds_to_form": ["Ga73–Sb4", "Cl74–Al8"], "bonds_to_break": ["Ga73–Cl74"]}, "outcome": "One saddle was found on the path.", "values": [{"quantity": "barrier", "definition": "The energy of the saddle less that of the adsorbed complex. The path itself starts 0.26 eV above the latter, and no barrier between those two was calculated.", "eV": {"r²SCAN+rVV10": 0.58, "HSE06-D3(BJ)": 0.54, "rev-vdW-DF2": 0.48, "RPBE": 0.31, "ωB97M-V": 0.53}, "agreement": "The slab's 4 methods with dispersion span 0.10 eV, or 17% of r²SCAN+rVV10's value.", "zero_point_term_to_add_eV": {"r²SCAN+rVV10": -0.01}}, {"quantity": "saddle's energy from the gas", "definition": "The energy of the saddle less that of the reactants apart. It's negative where the saddle lies below the gas's level.", "eV": {"r²SCAN+rVV10": -1.95, "HSE06-D3(BJ)": -2.21, "rev-vdW-DF2": -1.86, "RPBE": -1.07, "ωB97M-V": -2.03}, "agreement": "The slab's 4 methods with dispersion agree on the sign, and span 0.35 eV, or 18% of r²SCAN+rVV10's value. RPBE, without dispersion, has the same sign as r²SCAN+rVV10.", "zero_point_term_to_add_eV": {"r²SCAN+rVV10": 0.02}}, {"quantity": "reverse barrier, with further reactions", "definition": "The energy of the saddle less that of the path's end. It isn't that of the equation as written, since other bonds have changed too (in the path's end, Sb6–Ga73 and Al7–Cl76 formed, and Ga73–Cl76 parted).", "eV": {"r²SCAN+rVV10": 0.24, "HSE06-D3(BJ)": 0.23, "rev-vdW-DF2": 0.2, "RPBE": 0.2, "ωB97M-V": 0.13}, "agreement": "The slab's 4 methods with dispersion span 0.11 eV, or 46% of r²SCAN+rVV10's value.", "zero_point_term_to_add_eV": {"r²SCAN+rVV10": 0.0}}, {"quantity": "adsorption energy", "definition": "The energy of the adsorbed complex less that of the reactants apart. It's negative where the gas binds, before it reacts. Only places near the reacting sites were searched.", "eV": {"r²SCAN+rVV10": -2.52, "HSE06-D3(BJ)": -2.75, "rev-vdW-DF2": -2.34, "RPBE": -1.38, "ωB97M-V": -2.55}, "agreement": "The slab's 4 methods with dispersion agree on the sign, and span 0.41 eV, or 16% of r²SCAN+rVV10's value. RPBE, without dispersion, has the same sign as r²SCAN+rVV10.", "zero_point_term_to_add_eV": {"r²SCAN+rVV10": 0.03}}, {"quantity": "reaction energy, with further reactions", "definition": "The energy of the path's end less that of the reactants apart. It's negative where the step releases energy. The product is the minimum in which this path ends, and may not be the lowest. It isn't that of the equation as written, since other bonds have changed too (in the path's end, Sb6–Ga73 and Al7–Cl76 formed, and Ga73–Cl76 parted).", "eV": {"r²SCAN+rVV10": -2.18, "HSE06-D3(BJ)": -2.45, "rev-vdW-DF2": -2.06, "RPBE": -1.28, "ωB97M-V": -2.15}, "agreement": "The slab's 4 methods with dispersion agree on the sign, and span 0.39 eV, or 18% of r²SCAN+rVV10's value. RPBE, without dispersion, has the same sign as r²SCAN+rVV10.", "zero_point_term_to_add_eV": {"r²SCAN+rVV10": 0.02}}, {"quantity": "reaction energy to the lowest product found", "definition": "The same equation's energy, to the lowest product of a separate search over sites and conformers, which a learned potential proposed and DFT relaxed. No path to that product was calculated. This case's series take this value. Its route or site, before it relaxed: GaCl₂ goes to the Sb atom and Cl to the Al atom. In it Sb4 is bonded to Ga73, Al7, Al16 and Al8; Al8 is bonded to Cl74, Sb5, Sb20 and Sb4; Ga73 is bonded to Cl76, Cl75, Sb4 and Sb13; Cl74 is bonded to Al8. It's also held by Al1–Cl76 and Al2–Cl75.", "eV": {"r²SCAN+rVV10": -2.39, "HSE06-D3(BJ)": -2.67, "rev-vdW-DF2": -2.3, "RPBE": -1.23}, "agreement": "The slab's 3 methods with dispersion agree on the sign, and span 0.37 eV, or 15% of r²SCAN+rVV10's value. RPBE, without dispersion, has the same sign as r²SCAN+rVV10."}], "rate_constants": {"about": "log₁₀ of rates in s⁻¹ over one saddle at one site, by harmonic transition-state theory. Each takes its method's energies, and r²SCAN+rVV10's quantum vibrations of the atoms that the zero-point terms cover, with those under 50 cm⁻¹ raised to that. The spread is that of the methods with dispersion. It isn't the whole error, since tunnelling, other paths, anharmonic motion and the other atoms' entropy are left out. None is given where a barrier is too low for the theory, or from a molecule that the method binds by under 3kT. They haven't been checked against measurements, and aren't rates of growth or etching.", "tables": [{"of": "From the adsorbed complex over the saddle. The molecule can desorb instead, so this doesn't rank gases by how readily they react.", "rates": [{"celsius": 400, "log10_per_second": {"r²SCAN+rVV10": 8.8, "HSE06-D3(BJ)": 9.1, "rev-vdW-DF2": 9.5, "RPBE": 10.9, "ωB97M-V": 9.2}, "spread_in_decades": 0.7}, {"celsius": 550, "log10_per_second": {"r²SCAN+rVV10": 9.6, "HSE06-D3(BJ)": 9.8, "rev-vdW-DF2": 10.2, "RPBE": 11.3, "ωB97M-V": 9.9}, "spread_in_decades": 0.6}, {"celsius": 700, "log10_per_second": {"r²SCAN+rVV10": 10.2, "HSE06-D3(BJ)": 10.4, "rev-vdW-DF2": 10.7, "RPBE": 11.6, "ωB97M-V": 10.4}, "spread_in_decades": 0.5}]}]}, "notes": ["The first search's path had its top at -1.95 eV from the reactants apart in r²SCAN+rVV10, and a saddle at which none of the step's bonds was clearly changing. So the search was repeated from another seed. That gave a path whose saddles and end reach -1.95 eV, and whose last energy, with any further reactions, is -2.18 eV. It was less sound or not clearly better, so this record gives the first. The first's last energy is -2.19 eV."], "states": {"about": "All of these are r²SCAN+rVV10's, unless a key names another method. An atom's number is its place in the cell, and a bonded neighbour is any atom within about 1.3 times the sum of the covalent radii, which at a saddle can be a mere contact. Energies count from the surface before the step, with any arriving gas far away. An imaginary wavenumber is from DFT's curvature along a direction that the optimiser's model gave, so its size is a lower limit. A slab's gap and edges are those of the whole thin slab at its k-points, surface states and underside included, so they aren't the material's own. Those points omit Γ, so they can overstate even the slab's gap, and serve only to compare states. Where a molecule has no bound empty level, its LUMO is a state of its box. The dipole is the whole cell's, and is positive where its positive end is on top.", "in_order": [{"state": "the surface before the step", "is": "a minimum", "bonded_neighbours_Å": {"Sb4": "Al7 2.64, Al8 2.64, Al16 2.68", "Al8": "Sb20 2.63, Sb5 2.64, Sb4 2.64"}, "bader_charges_e": {"Sb4": -1.59, "Al8": 1.65}, "gap_eV": {"r²SCAN+rVV10": 1.44, "HSE06-D3(BJ)": 1.76}, "band_edges_from_the_vacuum_eV": {"r²SCAN+rVV10": {"highest_filled": -5.35, "lowest_empty": -3.91}, "HSE06-D3(BJ)": {"highest_filled": -5.51, "lowest_empty": -3.74}}, "dipole_e_Å": 0.14}, {"state": "the arriving gas", "is": "a molecule of GaCl₃", "lengths_Å": {"Ga73–Cl74": 2.1}, "bonded_neighbours_Å": {"Ga73": "Cl74 2.10, Cl75 2.10, Cl76 2.10", "Cl74": "Ga73 2.10"}, "bader_charges_e": {"Ga73": 1.61, "Cl74": -0.54}, "homo_lumo_gap_eV": {"r²SCAN+rVV10": 5.66, "HSE06-D3(BJ)": 6.6}}, {"state": "the adsorbed complex", "is": "a minimum off the path, the lowest that was found with the gas whole, which may lie at another site", "energy_eV": -2.52, "lengths_Å": {"Ga73–Cl74": 2.14, "Ga73–Sb10": 2.61, "Cl75–Al7": 2.37}, "bonded_neighbours_Å": {"Al7": "Cl75 2.37, Sb4 2.65, Sb19 2.67, Sb6 2.69", "Sb10": "Ga73 2.61, Al1 2.69, Al2 2.69, Al22 2.71", "Ga73": "Cl74 2.14, Cl76 2.33, Cl75 2.33, Sb10 2.61", "Cl74": "Ga73 2.14", "Cl75": "Ga73 2.33, Al7 2.37"}, "bader_charges_e": {"Al7": 1.86, "Sb10": -1.36, "Ga73": 1.23, "Cl74": -0.58, "Cl75": -0.74, "sum over the atoms from the gas": -0.82}, "gap_eV": {"r²SCAN+rVV10": 1.46, "HSE06-D3(BJ)": 1.8}, "dipole_e_Å": -0.16, "other_bonds_since_the_reactants": "Al7–Cl75, Al8–Cl76 and Sb10–Ga73 formed"}, {"state": "the path's start", "is": "a minimum", "energy_eV": -2.26, "lengths_Å": {"Ga73–Sb4": 2.57, "Cl74–Al8": 2.3, "Ga73–Cl74": 2.41}, "other_bonds_since_the_reactants": "Al7–Cl76 formed"}, {"state": "the saddle", "is": "a saddle", "energy_eV": -1.95, "lengths_Å": {"Ga73–Sb4": 2.56, "Cl74–Al8": 2.14, "Ga73–Cl74": 4.03}, "angles_deg": {"Cl74–Ga73–Sb4": 68, "Ga73–Cl74–Al8": 80}, "imaginary_wavenumber_per_cm": 25, "bonded_neighbours_Å": {"Sb4": "Ga73 2.56, Al16 2.67, Al7 2.72, Al8 2.77", "Al8": "Cl74 2.14, Sb5 2.66, Sb20 2.67, Sb4 2.77", "Ga73": "Cl75 2.11, Cl76 2.39, Sb4 2.56", "Cl74": "Al8 2.14"}, "bader_charges_e": {"Sb4": -1.15, "Al8": 2.0, "Ga73": 0.97, "Cl74": -0.85, "sum over the atoms from the gas": -1.15}, "gap_eV": {"r²SCAN+rVV10": 1.49, "HSE06-D3(BJ)": 1.82}, "dipole_e_Å": -0.05, "other_bonds_since_the_reactants": "Al7–Cl76 formed"}, {"state": "the path's end", "is": "a minimum", "energy_eV": -2.18, "lengths_Å": {"Ga73–Sb4": 2.67, "Cl74–Al8": 2.12, "Ga73–Cl74": 5.3}, "bonded_neighbours_Å": {"Sb4": "Al16 2.66, Al7 2.67, Al8 2.78, Ga73 2.67", "Al8": "Cl74 2.12, Sb5 2.69, Sb20 2.71, Sb4 2.78", "Ga73": "Cl75 2.13, Cl76 2.66, Sb4 2.67, Sb6 2.72", "Cl74": "Al8 2.12"}, "bader_charges_e": {"Sb4": -1.34, "Al8": 1.99, "Ga73": 0.9, "Cl74": -0.85, "sum over the atoms from the gas": -1.29}, "gap_eV": {"r²SCAN+rVV10": 1.41, "HSE06-D3(BJ)": 1.75}, "dipole_e_Å": -0.28, "other_bonds_since_the_reactants": "Sb6–Ga73 and Al7–Cl76 formed, and Ga73–Cl76 parted"}]}, "structures": {"about": "Positions in Å of the reacting groups and the atoms that hold them, with the vacuum along +z. The slab is periodic in its plane, so two bonded atoms may be printed a cell apart. The minima and saddles are r²SCAN+rVV10's.", "the path's start": "Sb4 2.18 4.63 15.70; Sb5 6.52 4.34 16.37; Sb6 -2.16 4.34 16.37; Al7 -0.14 5.98 15.88; Al8 4.50 5.98 15.88; Al16 2.18 2.75 13.83; Sb20 4.39 7.71 13.90; Ga73 2.18 5.27 18.19; Cl74 3.96 6.87 17.93; Cl75 2.18 4.68 20.23; Cl76 0.40 6.87 17.93", "the saddle": "Sb4 2.20 4.71 15.71; Sb5 6.54 4.31 16.40; Sb6 -2.10 4.35 16.32; Al7 -0.16 6.05 15.79; Al8 4.57 6.08 16.12; Al16 2.17 2.81 13.84; Sb20 4.38 7.62 13.95; Ga73 1.17 4.54 18.05; Cl74 4.22 7.17 17.92; Cl75 0.82 3.75 19.98; Cl76 0.28 6.76 17.96", "the path's end": "Sb4 2.09 4.57 16.01; Sb5 6.48 4.25 16.46; Sb6 -2.03 4.55 15.99; Al7 0.03 6.25 15.75; Al8 4.46 6.01 16.24; Al16 2.15 2.94 13.90; Sb20 4.34 7.54 14.01; Ga73 0.06 4.13 17.68; Cl74 4.33 7.26 17.95; Cl75 -0.04 3.35 19.67; Cl76 0.01 6.78 17.91"}, "notes_on_the_results": {"doubts": ["By the path's end, Sb6–Ga73 and Al7–Cl76 formed, and Ga73–Cl76 parted too. The equation doesn't show that, and the energies include it.", "At the saddle none of the step's own bonds is clearly forming or breaking: each is either well beyond a bond's length or little changed by the unstable mode, in which Ga73 moves most. So it's either a very loose saddle or that of another motion on the way, such as a group's turning. Values that rest on it are this path's, and a better path may lie lower."]}, "run_times": ["relaxations with the learned potential PET-MAD and D3(BJ) (72 atoms): 22 s on 8 vCPUs (AMD EPYC).", "search for the step's paths with the learned potential PET-MAD and D3(BJ), 2 runs (76 atoms): 2,101 to 3,800 s each on 16 vCPUs (AMD EPYC, Intel Xeon).", "r²SCAN+rVV10 relaxation in our DFT code, with the learned potential PET-MAD choosing the steps, 12 runs (72 to 76 atoms): 45 to 175 s each on 16 vCPUs (AMD EPYC, Intel Xeon).", "r²SCAN+rVV10 single point in our DFT code, with a search for lower electronic states, 18 runs (72 to 76 atoms): 102 to 400 s each on 16 vCPUs (AMD EPYC, AMD EPYC 9755, Intel Xeon, Intel Xeon 6975P-C).", "r²SCAN+rVV10 relaxation of a molecule in our DFT code, with the learned potential PET-MAD choosing the steps (4 atoms): 15 s on 8 vCPUs (AMD EPYC).", "r²SCAN+rVV10 single point of a molecule in our DFT code, with a search for lower electronic states (4 atoms): 17 s on 8 vCPUs (AMD EPYC).", "r²SCAN+rVV10 search for saddles and their ends in our DFT code, with the learned potential PET-MAD choosing the steps, 2 runs (76 atoms): 536 to 3,852 s each on 16 vCPUs (AMD EPYC, Intel Xeon).", "search for the lowest product with the learned potential PET-MAD and D3(BJ) (76 atoms): 164 s on 16 vCPUs (Intel Xeon).", "rev-vdW-DF2 single point in our DFT code, with a search for lower electronic states, 4 runs (72 to 76 atoms): 94 to 279 s each on 16 vCPUs (AMD EPYC, Intel Xeon, Intel Xeon 6975P-C).", "RPBE single point in our DFT code, with a search for lower electronic states, 4 runs (72 to 76 atoms): 68 to 242 s each on 16 vCPUs (Intel Xeon, Intel Xeon 6975P-C).", "HSE06-D3(BJ) single point in our DFT code, with a search for lower electronic states, 3 runs (72 to 76 atoms): 21 to 22 s each on one H100.", "rev-vdW-DF2 single point of a molecule in our DFT code, with a search for lower electronic states (4 atoms): 13 s on 8 vCPUs (AMD EPYC).", "RPBE single point of a molecule in our DFT code, with a search for lower electronic states (4 atoms): 8 s on 8 vCPUs (AMD EPYC).", "HSE06-D3(BJ) single point of a molecule in our DFT code, with a search for lower electronic states (4 atoms): 15 s on 8 vCPUs (AMD EPYC).", "ωB97M-V single point of a molecule in our DFT code, with a search for lower electronic states (4 atoms): 29 s on 8 vCPUs (AMD EPYC).", "ωB97M-V single point in our DFT code, with a search for lower electronic states (72 atoms): 64 s on one H100.", "rev-vdW-DF2 single points on 3 structures in our DFT code, with a search for lower electronic states, 2 runs (76 atoms): 209 to 392 s each on 16 vCPUs (AMD EPYC, Intel Xeon 6975P-C).", "RPBE single points on 3 structures in our DFT code, with a search for lower electronic states, 2 runs (76 atoms): 195 to 395 s each on 16 vCPUs (AMD EPYC, AMD EPYC 9755).", "HSE06-D3(BJ) single points on 3 structures in our DFT code, with a search for lower electronic states (76 atoms): 64 s on one H100.", "ωB97M-V single points on 3 structures in our DFT code, with a search for lower electronic states, 2 runs (76 atoms): 204 to 230 s each on one H100.", "r²SCAN+rVV10 force constants by finite differences in our DFT code, 8 runs (72 to 76 atoms): 566 to 1,835 s each on 16 vCPUs (AMD EPYC, Intel Xeon, Intel Xeon 6975P-C).", "r²SCAN+rVV10 force constants by finite differences in our DFT code (4 atoms): 50 s on 8 vCPUs (AMD EPYC).", "HSE06-D3(BJ) single point in our DFT code, with a search for lower electronic states (72 atoms): 571 s on 16 vCPUs (AMD EPYC).", "ωB97M-V single point in our DFT code, with a search for lower electronic states (72 atoms): 6,616 s on 16 vCPUs (Intel Xeon).", "HSE06-D3(BJ) single points on 3 structures in our DFT code, with a search for lower electronic states (76 atoms): 3,381 s on 16 vCPUs (Intel Xeon).", "a run of our DFT code that needed more memory (76 atoms): 855 s on 16 vCPUs (AMD EPYC)."]}